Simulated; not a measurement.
{"formula": "SrUO4", "space_group": "Pbcm", "property": "effective masses", "method": {"name": "r²SCAN without spin–orbit coupling or phonons, as the bare bands' conductivity masses, averaged over each edge's carriers at 300 K", "program": "The DFT code and BoltzTraP2 26.3.1"}, "notes": ["A carrier's mass is the harmonic mean over directions.", "The distance to the next band is the least at one k-point, among the states within 0.1 eV of the edge.", "A density-of-states mass gives the effective density of states at 300 K, and can lie under the conductivity mass where a band isn't parabolic.", "Values are capped at 50 mₑ. A heavier mass is only rough, and the interpolation's noise can make it far too light.", "In reality an actinide's 5f bands are much changed by spin–orbit coupling and by correlation, which are left out, so the figures for any edge that is made of them are only a rough guide.", "Coordinates of k are in the reciprocal axes of the conventional cell.", "The remaining notes are on the crystal's structure and ground state.", "A real form can lie above another if it is made at high pressure or temperature. DFT can also misrank two forms, as r²SCAN puts rutile above anatase, and hcp Co above bcc.", "Where empty 5f levels set the gap, that in r²SCAN can be far narrower than a hybrid functional's, and we haven't tested it against measurement.", "With spin–orbit coupling a gap in r²SCAN is usually too narrow, so it needn't be nearer the real one than the gap without."], "caution": "Some of these results are doubtful; see the notes after them.", "values": {"electron_mass_mₑ": 30, "electron_masses_by_direction_mₑ": {"along c": 12, "along a": "over 50", "along b": "over 50"}, "electron_density_of_states_mass_mₑ": 21, "effective_density_of_conduction_states_at_300_K_per_cm3": 2.5e+21, "conduction_bottom_at": "zone-boundary point k = (0.5, 0, 0)", "distance_to_the_next_conduction_band_eV": 0.0, "hole_mass_mₑ": 2.5, "hole_masses_by_direction_mₑ": {"along b": 1.8, "along c": 2.6, "along a": 3.7}, "hole_density_of_states_mass_mₑ": 3.1, "effective_density_of_valence_states_at_300_K_per_cm3": 1.4e+20, "valence_top_at": "zone-boundary point k = (0.5, 0, 0)", "distance_to_the_next_valence_band_eV": 0.0}, "structure": {"cell": {"a": 5.515, "b": 7.978, "c": 8.148}, "sites": [["Sr", "4d", 0.4773, 0.1989, 0.25], ["U", "4a", 0, 0, 0], ["O", "4c", 0.1717, 0.25, 0], ["O", "4d", 0.1373, 0.5335, 0.25], ["O", "8e", 0.3009, 0.5808, 0.5798]], "relaxed_in": "r²SCAN", "starting_structure": "a calculated one from the Materials Project"}, "ground_state": {"method": "r²SCAN", "program": "dft", "energy_above_hull_meV_per_atom": 19, "magnetic_order": "none"}, "notes_on_the_results": {"notes": ["Electrons, whose edge lies at the zone-boundary point k = (0.5, 0, 0): 11.7 mₑ along c, 120 along a and 160 along b, with a harmonic mean of 30.0. Their density-of-states mass, with all bands and valleys, is 21.2 mₑ. At the edge's own wavevector, the next band lies 0.02 eV higher. Among the states within 0.1 eV of the edge, that vertical distance falls to zero.", "The remaining notes are on the crystal's structure and ground state.", "The crystal lies 19 meV per atom above another structure of this formula, one from the Materials Project in space group R-3m."], "on_the_method": {"known_error": "We have no test on bands as narrow as its electrons', whose masses depend strongly on the functional, and whose real carriers often hop as small polarons."}}, "run_times": {"this_property": ["r²SCAN single point with band energies, 5 runs (24 atoms, 24 k-points): from 9 s (bands at 36 k-points) to 33 s (bands at 320 k-points) on 16 vCPUs (AMD EPYC), summing to 1.9 min.", "BoltzTraP2, band interpolation and Boltzmann transport (24 atoms, 14 bands, 455 irreducible k-points): 7 s on 4 vCPUs (AMD EPYC).", "Together these used 31 vCPU-minutes."]}}